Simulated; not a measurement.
{"formula": "La3Ta2N6", "space_group": "I4/mmm", "property": "phonon-limited electrical resistivity", "method": {"name": "Harmonic phonons and their coupling to the electrons by linear response in r²SCAN, without spin–orbit coupling, and then the Boltzmann equation, whose result our own script scales to the converged plasma energy", "program": "dft", "known_error": "In our tests it gave 0.35 to 1.6 times the measured resistivities of 37 compounds, and typically 0.85 times."}, "notes": ["The mesh of phonons stands for a supercell 12 Å wide. The electrons' smearing of 0.4 eV, with which the phonons were calculated, can hide a weak charge-density wave. For the sums over the Fermi surface, the phonons and their coupling were interpolated onto a much denser mesh.", "The resistivity that is given without an axis is the inverse of the conductivity's mean over directions, the mean free path is a mean too, and the plasma energy a root mean square.", "Spin–orbit coupling is left out, which may matter with Ta.", "In our tests on 20 superconductors, λ in r²SCAN was typically 1.5 times the value inferred from experiment."], "caution": "Some of these results are doubtful; see the notes after them.", "values": {"resistivity_300K_microohm_cm": 51, "resistivity_by_axis_300K_microohm_cm": {"a": 34, "c": 3800}, "resistivity_rise_300K_percent_per_K": 0.42, "resistivity_77K_microohm_cm": 5.7, "resistivity_of_8nm_wire_along_best_of_three_axes_300K_microohm_cm": 50, "current_weighted_mean_free_path_300K_nm": 7.8, "drude_lifetime_300K_fs": 12, "electronic_thermal_conductivity_by_wiedemann_franz_300K_W_per_m_K": 14, "plasma_energy_eV": 2.8, "plasma_energy_by_axis_eV": {"a": 3.5, "c": 0.3}, "root_mean_square_fermi_speed_1e6_m_per_s": 0.64, "states_of_both_spins_at_fermi_level_per_eV_per_atom": 0.11, "electron_phonon_coupling_lambda": 0.38, "transport_electron_phonon_coupling": 0.37, "phonon_energy_below_which_half_of_the_transport_coupling_lies_meV": 29, "phonon_energy_below_which_half_of_the_resistivity_at_77K_lies_meV": 13}, "structure": {"cell": {"a": 4.07, "c": 20.177}, "sites": [["La", "2a", 0, 0, 0], ["La", "4e", 0, 0, 0.1805], ["Ta", "4e", 0, 0, 0.3988], ["N", "4e", 0, 0, 0.3024], ["N", "8g", 0, 0.5, 0.0861]], "relaxed_in": "r²SCAN", "starting_structure": "a measured one from the Crystallography Open Database"}, "ground_state": {"method": "r²SCAN", "program": "dft", "energy_above_hull_meV_per_atom": 0, "magnetic_order": "none"}, "notes_on_the_results": {"notes": ["A separate calculation in PBEsol, with spin–orbit coupling, gave 77 μΩ cm at 300 K, so either value may be well off.", "The density of states is averaged over much less than 0.1 eV, and a mean over that range differs from it.", "In μΩ cm, the resistivity is 1207 times the transport coupling, λ_tr, over the square of the plasma energy in eV, times 0.86 for how fully 300 K excites the phonons, and times 1.08 for the rest: the current favours the states that scatter least, and the bands change within kT of the Fermi level. The rise with temperature and the value at 77 K are by Ziman's formula, which at 77 K lay 10 to 80% above the full Boltzmann equation in our tests.", "The wire is a square one along a, the best of three directions at right angles, whose walls scatter every electron diffusely. Wires in other directions may differ: in our two tests on cubic metals, they gave up to 7% more in NiAl, and about twice as much in ReO₃.", "The mean free path isn't scaled to the converged plasma energy, and its convergence with the mesh for the Fermi surface wasn't checked. With an eighth of the points on the mesh for the Fermi surface, the resistivity comes out within 1%, and changes by up to 18% along single directions, and the wire's differs by 7%. That is usually mostly the coarser mesh's own error, and no error bar. The full mesh's density of states is within 3% of the converged one. The phonons' own mesh wasn't refined. The phonons were calculated directly at none of the wavevectors that would double the primitive cell, so an instability there could be missed."]}, "run_times": {"this_property": ["r²SCAN single point, 2 runs (11 atoms): 6 s (64 k-points) and 8 s (576 k-points) on 4 vCPUs.", "r²SCAN relaxation (11 atoms, 243 k-points, 3 steps): 13 s on 4 vCPUs (Intel Xeon 6975P-C).", "r²SCAN DFPT electron–phonon coupling with its ground state, Boltzmann resistivity and Eliashberg equations (11 atoms, 243 k-points, 9-point q-mesh, 4,608-point fine k- and q-mesh): 52 min on 60 vCPUs (Intel Xeon).", "Together these used 52 vCPU-hours."]}}